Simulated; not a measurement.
{"formula": "AgZn2GaSe4", "space_group": "Pm", "property": "lattice thermal conductivity", "of": {"temperature_K": 600}, "method": {"name": "the phonons' Boltzmann equation with three-phonon, four-phonon and isotope scattering but none by electrons, and wave-like tunnelling between branches, on forces from r²SCAN", "program": "The DFT code, phono3py 4.13 and FourPhonon 1.3, with our own scripts for the force constants", "known_error": "In our tests near 300 K, some in PBEsol, crystals that were too anharmonic for this method or had imaginary modes came out at 0.3 to 4 times the measured value."}, "notes": ["The crystal is taken as perfectly ordered, and any mixing of its elements on one kind of site, as in a solid solution, would usually lower the conductivity, and greatly if their masses differ widely.", "In r²SCAN the crystal has no gap, or one of under 0.1 eV. Heat that electrons carry, which is most of a good metal's, is left out, and so is their scattering of phonons. In our test, InAs, InSb and black phosphorus, whose calculated gaps are under 0.1 eV, came within 13% of their measured conductivities. Cu, TiC and θ-TaN came within 15% of the lattice's part in published calculations that have that scattering, but W was 4 times as high. Al was about 2 to 3.5 times as high as published even without it. TiN, HfN, TaC and NbC, which were checked for their high values, were 4 to 9 times as high as published lattice parts.", "An element's sites are numbered in the order in which the structure lists them.", "The supercells' electrons are smeared by 0.2 eV, which weakens any anomaly that comes from the Fermi surface.", "Wavevectors q are in the reciprocal axes of the conventional cell.", "The remaining notes are on the crystal's structure and ground state.", "r²SCAN puts Cu's and Ag's filled d levels too high, so such a compound's gap is typically 0.6 to 1.1 eV too narrow, and can close."], "caution": "Some of these results are doubtful; see the notes after them.", "values": {"conductivity_W_per_m_K": null}, "structure": {"cell": {"a": 6.748, "b": 4, "c": 7.11, "beta": 89.78}, "sites": [["Ag", "1a", 0, 0, 0], ["Zn", "1a", 0.4991, 0, 0.3402], ["Zn", "1b", 0.0354, 0.5, 0.4972], ["Ga", "1b", 0.4967, 0.5, 0.8173], ["Se", "1a", 0.1427, 0, 0.3367], ["Se", "1a", 0.6165, 0, 0.9944], ["Se", "1b", 0.1497, 0.5, 0.8144], ["Se", "1b", 0.6512, 0.5, 0.4992]], "relaxed_in": "r²SCAN", "starting_structure": "a calculated one from the Materials Project"}, "ground_state": {"method": "r²SCAN", "program": "dft", "energy_above_hull_meV_per_atom": 57, "magnetic_order": "none"}, "notes_on_the_results": {"notes": ["The conductivity isn't settled, since in displacements as large as thermal motion's at 600 K the cubic forces are 31.5% of the harmonic ones, and we trust force constants of the lattice at rest only up to 30%. The fitted force constants give no imaginary phonon.", "Its phonons' widths are on average 10.0% of their frequencies, where we trust this perturbation theory only up to 8%. Without four-phonon scattering, whose calculated rates are unsure once they are so high, the mean width would be 5.9%. The solution itself came to 0.76 W/(m K), as a mean over directions. That and the figures below may be far off, and count as no values. In our tests, crystals that were too anharmonic mostly came out at 0.4 to 0.9 times their measured conductivities, but CuI at 4 times. The force constants were fitted to the forces in 178 randomly displaced supercells, without the long-range forces of Born charges, which need a gap.", "By direction, the solution came to 0.61 W/(m K) along a, 0.98 along b and 0.70 along c.", "The heat capacity is 1.71 MJ/(m³ K). In displacements as large as classical thermal motion's, the cubic forces are 32% of the harmonic ones. The strongest bonds set that figure, which says little of a loosely held atom. Over all the modes, most of which carry little heat, the phonons' widths are on average 10.0% of their frequencies, and would be 5.9% without four-phonon scattering. Four-phonon collisions make 33% of the scattering of those that carry the heat.", "Half of the heat is carried by phonons below 45 cm⁻¹, and nine tenths below 109, in a spectrum that reaches 283 and whose widest gap runs from 247 to 264. Half is carried by free paths of over 3.7 nm, in modes that hold 2.4% of the heat capacity. Half is carried by phonons that are faster than 1.7 km/s, and half by those that live longer than 2.3 ps. These medians follow whichever modes still carry the heat, so more scattering can raise them.", "By frequency, in steps of 20 cm⁻¹ from zero, the shares of the heat are 17, 29, 15, 15, 11, 7 and 3%, with 4% above 140. By branch, counted from the lowest at each wavevector, the first 6 carry 6, 25, 8, 18, 5 and 5%, and the other 18 together 33%.", "These are the 8 modes with the largest shares of the heat on this mesh of 1,377 wavevectors, each with its number of equivalent wavevectors, its frequency, speed and lifetime, and their joint share: branch 2 at q = (0, 0, 1/9), ×2, 9 cm⁻¹, 1.9 km/s, 79 ps, 2.9%; branch 4 at q = (1/9, 0, 0), ×2, 23 cm⁻¹, 4.2 km/s, 15 ps, 2.9%; branch 2 at q = (0, 1/17, 0), ×2, 9 cm⁻¹, 2.0 km/s, 69 ps, 2.5%; branch 4 at q = (0, 0, 1/9), ×2, 20 cm⁻¹, 3.8 km/s, 17 ps, 2.4%; branch 1 at q = (1/9, 0, 0), ×2, 9 cm⁻¹, 1.6 km/s, 55 ps, 1.6%; branch 4 at q = (1/9, 1/17, 0), ×4, 30 cm⁻¹, 3.7 km/s, 6.8 ps, 1.6%; branch 2 at q = (1/9, 0, 0), ×2, 9 cm⁻¹, 1.5 km/s, 57 ps, 1.4%; branch 4 at q = (1/9, 0, 1/9), ×2, 29 cm⁻¹, 3.8 km/s, 10 ps, 1.3%. The modes nearest Γ also stand for the longer waves that the mesh misses, so their shares, and those of the lowest frequencies, depend on the mesh. The four-phonon rates are sampled at random, so the lifetime and share of a mode that is scattered mostly that way can be far off.", "It would be 51% higher without four-phonon scattering, the same with one isotope of each element, and 1% lower by relaxation times, which treat every collision as resisting the flow. Tunnelling between modes gives 24% of it, or 0.18 W/(m K), which is left out of the shares of the heat above. Our own correction for the longest sound waves, which phono3py's mesh samples poorly, gives 7% of the conductivity. In grains of 100 nm, whose walls scatter every phonon, it is 0.68 W/(m K), or 89% as much. That includes 0.18 W/(m K) of tunnelling, which was calculated again with the walls' scattering added to the modes' widths. Of the heat in those grains, tunnelling aside, half is carried below 54 cm⁻¹ and nine tenths below 112, and the lowest three branches carry 35%. With tunnelling, the conductivity within such a grain is 0.53 W/(m K) along a, 0.91 along b and 0.61 along c. Tunnelling isn't calculated again for the mean values without four-phonon scattering and with one isotope of each element, but is held at 0.18 W/(m K).", "By the fitted force constants, the lowest optical mode at Γ is 18 cm⁻¹, moving the atoms mostly along b, with 49% of its kinetic energy on Ag, 36% on Se (21% on Se3) and 12% on Zn; and the lowest mode of the waves that double the cell, at q = (0, 0, 1/2), is 19 cm⁻¹, moving the atoms mostly along b, with 62% of its kinetic energy on Ag and 35% on Se (31% on Se3). Under 40 cm⁻¹ the fit can be off by tens of cm⁻¹, and can hide a weak instability. A mode can be low because its atoms are heavy, so these shares needn't show which atom is held most loosely.", "At 600 K its phonons are strongly damped. Heat then also shifts their frequencies, which is left out, and can change the value by a third or more.", "A separate calculation of its harmonic spectrum, by frozen waves, found no imaginary mode at its own wavevectors.", "The remaining notes are on the crystal's structure and ground state.", "Another structure of this formula, one from the Materials Project in space group I-42m, lies 48 meV per atom below the crystal."]}, "run_times": {"this_property": ["Drawing of randomly displaced supercells: 2 s on 4 vCPUs (AMD EPYC).", "r²SCAN single point, 182 runs: from 14 s (32 atoms, 24 k-points) to 81 s (40 atoms, 4×4×4 k-mesh) on 16 vCPUs, summing to 81 min.", "phono3py and FourPhonon, phonon Boltzmann transport with three-phonon scattering and randomly sampled four-phonon processes, after a fit of force constants to given forces (8 atoms, 1,377 three-phonon q-points): 7.6 min on 16 vCPUs (AMD EPYC).", "Together these used 24 vCPU-hours."]}}